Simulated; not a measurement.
{"film": "amorphous GeSe₂", "guest": "Cs", "method": "Plane-wave PAW DFT in our DFT code, at Γ, in fixed periodic cells with one added atom of the guest. Many starts were proposed by a learned potential, and r²SCAN found every structure here, with a cutoff of 330 eV, coarse grids and a held total spin. Energies are single points at those structures, with a free spin and the program's search for lower electronic states, in r²SCAN, r²SCAN+rVV10 and PBEsol at 570 eV, and in HSE06 and DD-PBE0 at 510 eV. (The cutoffs are smooth, and the program's warnings quote their upper ends, 10% higher.) Another method may prefer another site, spin or path than r²SCAN's. DD-PBE0 is PBE0 with 1/ε∞ of exact exchange, here 0.18. A full shell with a wide gap was tested for a magnetic state only in r²SCAN. There is no spin–orbit coupling, and no thermal or zero-point term. A cell's highest filled and lowest empty Kohn–Sham levels are given where they lie at the guest, shifted for its images, which can put them outside the gap.", "cells": "The film is modelled by 6 periodic cells, with no surface, which were chosen from 10 for a low energy and a wide gap. First a learned NEP potential quenched them from the melt at a median rate of about 0.5 K/ps under 0.3 GPa, and the learned PET-MAD-S 1.6 annealed those. r²SCAN, in an earlier build of our DFT code, then aged each by keeping whichever of over 100 local disturbances lowered it, and r²SCAN+rVV10 relaxed it to zero stress. This record uses 3 of them. ", "check_against_measurements": "We found no measured energy of solution or charge level to check these against. In As₂Se₃, cells with Cu, Ag or Au are stablest at −1 at mid-gap, while tracers of all three drift as about +1 in the real glass. In HSE06, +1 lies under 0.1 eV higher (4% of the gap or less). The guest's Bader charge is nearly the same at both, so the glass holds the two further electrons. Ten ions' bonds in silica, two silicate glasses and As₂Se₃ were a mean of 3.7% from those in X-ray absorption, and mostly too long, which missed our mark of 3%. The measured ions have compensating charges nearby, which these lack, and six are in a glass of another composition.", "known_errors": "Cells scatter by a median 0.14 eV, and in 10 trials another seed's first search moved the stablest energy by a mean of 0.15 eV (each about 6% of a typical one), and at worst by 0.65 eV. In cells four times as large, 9 energies at charge +1 moved by a mean of 0.02 eV (about 1%), 16 at +2 by 0.10 eV (2%), and 10 at higher charges by 0.25 eV (5%), and at worst by 0.53 eV. About a tenth of charged sites have a potential that is centred away from the guest, and can be further off. VASP's r²SCAN, at the same structures, differed from 21 energies of solution by a mean of 0.04 eV (1.5%). A search twice as hard found a site over 0.1 eV lower for 16 of 81 charges, and ended that much higher for 3. Real films have rarer and deeper sites, and other defects, than a few small cells do, and their density may differ.", "film_alone": {"atoms_in_a_cell": {"Ge": 34, "Se": 68}, "density_g_per_cm3": 4.15, "r²SCAN_permittivity_at_Γ_as_a_median_of_three_cells": {"static": 7.86, "optical": 5.7}, "flaws_summed_over_these_cells": {"Ge with 2 bonds": 5, "Ge with 3 bonds": 3, "Se with 3 bonds": 4, "Se with 1 bonds": 1}}, "definitions": "An energy of solution is that of moving one atom from its own crystal (bcc Cs, relaxed in each semilocal method on a dense mesh), or from the vacuum, to the lowest site found in a cell. Any electrons go to or from the middle of that method's gap. A real contact sets another Fermi level, and each eV higher adds the charge × 1 eV, so a negative energy needn't mean that the metal dissolves. A charge is the whole cell's, and needn't be the guest's oxidation state. Its images are corrected by Kumagai and Oba's scheme. Charges from 0 to +1 were tried. A learned potential relaxed over 100 starts in a cell, in its voids and its bonds, and at each charge r²SCAN relaxed the lowest few and some others. The guest replaces no atom, so a slow reaction with the film could end lower. A charge has values only if r²SCAN leaves no loose electron, hole or spin in the film in at least half of the cells, though the film's own bonds may take up or give a pair of electrons. A level under 0 or over the gap lies in a band. Two of the film's atoms count as bonded up to 0.33 Å over their covalent radii's sum, unless both are Si, Ge, B or P and they share two or more N, O or C neighbours. A bond is listed as broken or made only if their distance also changes by over 0.5 Å, and a metal's contacts with metals, Si or Ge aren't listed.", "stablest_charge_at_mid-gap": {"r²SCAN": "+1", "r²SCAN+rVV10": "+1", "PBEsol": "+1", "HSE06": "+1", "DD-PBE0": "+1"}, "its_mean_energy_of_solution_eV": {"from_its_crystal": {"r²SCAN": -2.78, "r²SCAN+rVV10": -3.05, "PBEsol": -2.59}, "from_the_free_atom": {"r²SCAN": -3.45, "r²SCAN+rVV10": -3.81, "PBEsol": -3.37, "HSE06": -3.21, "DD-PBE0": -3.17}}, "references'_moments_μB": {"the_free_atom": 1.0}, "methods_agree_on": {"the_sign_from_its_crystal": true, "the_sign_from_the_free_atom": true}, "by_charge": {"+1": {"mean_from_its_crystal_eV": {"r²SCAN": -2.78, "r²SCAN+rVV10": -3.05, "PBEsol": -2.59}, "mean_from_the_free_atom_eV": {"r²SCAN": -3.45, "r²SCAN+rVV10": -3.81, "PBEsol": -3.37, "HSE06": -3.21, "DD-PBE0": -3.17}, "r²SCAN_lowest_sites": {"cell 1": {"from_its_crystal_eV": -2.74, "charge_correction_in_that_eV": 0.22, "film's_bonds_changed": "none", "neighbours_Å": "Se 3.54, Se 3.62, Se 3.67, Se 3.73, Se 3.73, Se 3.76, Se 3.80, Se 3.87, Se 4.01, Se 4.11", "guest's_Bader_charge_e": 0.82, "cell's_moment_μB": 0, "atoms_within_3.6_Å_of_the_guest_xyz": "Se -1.58 -2.98 1.09"}, "cell 2": {"from_its_crystal_eV": -2.72, "charge_correction_in_that_eV": 0.22, "film's_bonds_changed": "none", "neighbours_Å": "Se 3.54, Se 3.62, Se 3.75, Se 3.76, Se 3.85, Se 3.87, Se 3.94", "guest's_Bader_charge_e": 0.85, "cell's_moment_μB": 0, "atoms_within_3.6_Å_of_the_guest_xyz": "Se -1.19 2.00 -2.67"}, "cell 3": {"from_its_crystal_eV": -2.87, "charge_correction_in_that_eV": 0.22, "film's_bonds_changed": "none", "neighbours_Å": "Se 3.72, Se 3.72, Se 3.79, Se 3.96, Se 4.04, Se 4.10, Se 4.11, Se 4.14, Se 4.16, Se 4.23", "guest's_Bader_charge_e": 0.86, "cell's_moment_μB": 0, "highest_filled_level": {"share_on_the_guest": 0.01}}}}}, "charges_with_no_value": {"0": "In r²SCAN much of the spin lies in the film, away from the guest, in most or all of the cells."}, "doubts": ["Some of these results are doubtful; see the notes after them."], "notes_on_the_results": {"doubts": ["At charge +1 in cell 1, the guest binds to or undoes a flaw of the cell's own (Ge with 2 bonds, Se with 3 bonds), which may hold some of the charge, and may be rarer in a real film.", "At charge +1 in cell 3, the guest binds to or undoes a flaw of the cell's own (Se with 1 bonds), which may hold some of the charge, and may be rarer in a real film."]}, "run_times": ["the guest's starting places, by geometry alone, 3 runs: 8 s each on 4 vCPUs (AMD EPYC 9755).", "relaxations with a learned potential, and not DFT, 12 runs (103 atoms): 2 to 25 s each on one shared H100.", "relaxations at each charge, in r²SCAN at the searches' cutoff, in our DFT code, 3 runs (103 atoms): 50 to 65 s each on one H100.", "single points in r²SCAN, then r²SCAN+rVV10, then PBEsol, with the search for lower states, in our DFT code, 6 runs (102 to 103 atoms): 239 to 781 s each on 8 vCPUs (AMD EPYC, AMD EPYC 9755).", "single points in HSE06, then DD-PBE0, with the search for lower states, in our DFT code, 3 runs (102 atoms): 45 to 49 s each on one H200.", "single points in HSE06, then DD-PBE0, with the search for lower states, in our DFT code, 3 runs (103 atoms): 52 to 82 s each on one H100.", "relaxations of the film with the guest taken out, in r²SCAN at the searches' cutoff, in our DFT code, 3 runs (102 atoms): 111 to 203 s each on 4 vCPUs (AMD EPYC 9755).", "the free atom in r²SCAN, in our DFT code (1 atoms): 30 s on 8 vCPUs (AMD EPYC).", "the free atom in r²SCAN+rVV10, in our DFT code (1 atoms): 37 s on 8 vCPUs (AMD EPYC).", "the free atom in PBEsol, in our DFT code (1 atoms): 22 s on 8 vCPUs (AMD EPYC).", "the free atom in HSE06, in our DFT code (1 atoms): 32 s on 8 vCPUs (AMD EPYC).", "the free atom in DD-PBE0, in our DFT code (1 atoms): 63 s on 8 vCPUs (AMD EPYC 9755).", "the guest's own crystal, relaxed in r²SCAN, in our DFT code (1 atoms): 26 s on 8 vCPUs (AMD EPYC).", "the guest's own crystal, relaxed in r²SCAN+rVV10, in our DFT code (1 atoms): 19 s on 8 vCPUs (AMD EPYC).", "the guest's own crystal, relaxed in PBEsol, in our DFT code (1 atoms): 12 s on 8 vCPUs (AMD EPYC)."]}